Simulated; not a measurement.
{"formula": "CaAu12", "space_group": "I4/mmm", "property": "Bader charges", "method": {"name": "r²SCAN, with Bader's analysis of the density", "program": "our DFT code", "known_error": "In our tests on over 100 crystals, our DFT code's and VASP's mean charges of an element differed by 0.01 e in the median, and by about 0.3 e at most, in perchlorates, where our DFT code's match a calculation with all the electrons."}, "notes": ["A Bader charge is not an oxidation state: in a salt it's usually smaller, and in an alloy it also counts how the atoms share the space.", "Our own script averages the atoms' charges, and gives any maximum of the density on a bond between two like atoms of a non-metal or metalloid to those atoms.", "Electrons between the atoms, as in an electride, count as an atom's unless the density has a maximum there.", "The values leave out spin–orbit coupling."], "values": {"mean_charges_e": {"Ca": 1.55, "Au": -0.13}, "mean_basin_volumes_Å3": {"Ca": 14.4, "Au": 19.6}}, "structure": {"cell": {"a": 9.345, "c": 5.716}, "sites": [["Ca", "2a", 0, 0, 0], ["Au", "8f", 0.25, 0.25, 0.25], ["Au", "8i", 0.3449, 0, 0], ["Au", "8j", 0.2837, 0.5, 0]], "relaxed_in": "r²SCAN", "starting_structure": "a calculated one from the Alexandria database"}, "ground_state": {"method": "r²SCAN", "program": "our DFT code", "energy_above_hull_meV_per_atom": 30, "magnetic_order": "none"}, "run_times": {"this_property": ["Our DFT code, r²SCAN single point with Bader charges (13 atoms, 360 k-points): 71 s on 4 vCPUs (Intel Xeon)."]}}